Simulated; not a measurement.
{"series": "Responses to fields and strains: AlN with n Mg on cation sites and n Zr on cation sites, in a cell of 48 formula units, with the dopants confined to every second basal plane, stress-free", "what_changes": "the number n", "about": "These values are gathered from the members' own records, and the series may have further members that aren't given here. A pair of members is compared in the methods that have both. The methods disagree on it if two put it in opposite orders, each by more than any stated margin, and it's otherwise too close to tell if one is within that margin. Signs are counted likewise. A percentage is null where the mean size is within the margin. Agreement between methods doesn't show that they're right.", "quantities": [{"quantity": "the wurtzite phase's static permittivity along c", "methods_and_checks": ["DFT, for one domain at 0 K, from structures that the learned potential PET-MAD proposed. Each functional has its own relaxations. Against measurements, the static permittivity of stress-free cells in r²SCAN+rVV10 had errors of −35 to +15% (9 values) in AlN and its alloys."], "members": [{"member": "n = 0 (Al48N48)", "r²SCAN+rVV10": 9.15, "r²SCAN": 9.17, "PBEsol": 9.79, "LDA": 9.53, "HSE06": 9.15}, {"member": "n = 6 (Al36Mg6Zr6N48)", "r²SCAN+rVV10": 10.9, "r²SCAN": 10.93, "PBEsol": 11.72, "LDA": 11.46, "HSE06": 10.9}, {"member": "n = 12 (Al24Mg12Zr12N48)", "r²SCAN+rVV10": 12.59, "r²SCAN": 12.58, "PBEsol": 13.69, "LDA": 13.51, "HSE06": 12.61}], "agreement": {"margin": 0.05, "all methods": {"on_each_member's_sign": {"agree": 3, "disagree": 0}, "on_each_pair's_order": {"agree": 3, "disagree": 0}}, "r²SCAN against r²SCAN+rVV10": {"on_each_member's_sign": {"agree": 3, "disagree": 0}, "on_each_pair's_order": {"agree": 3, "disagree": 0}, "mean_difference": 0.0133, "mean_absolute_difference_as_percent_of_the_mean_size": 0.2, "mean_absolute_difference_in_changes_between_members_as_percent_of_their_mean_size": 1.2}, "PBEsol against r²SCAN+rVV10": {"on_each_member's_sign": {"agree": 3, "disagree": 0}, "on_each_pair's_order": {"agree": 3, "disagree": 0}, "mean_difference": 0.853, "mean_absolute_difference_as_percent_of_the_mean_size": 7.8, "mean_absolute_difference_in_changes_between_members_as_percent_of_their_mean_size": 13.4}, "LDA against r²SCAN+rVV10": {"on_each_member's_sign": {"agree": 3, "disagree": 0}, "on_each_pair's_order": {"agree": 3, "disagree": 0}, "mean_difference": 0.62, "mean_absolute_difference_as_percent_of_the_mean_size": 5.7, "mean_absolute_difference_in_changes_between_members_as_percent_of_their_mean_size": 15.7}, "HSE06 against r²SCAN+rVV10": {"on_each_member's_sign": {"agree": 3, "disagree": 0}, "on_each_pair's_order": {"agree": 3, "disagree": 0}, "mean_difference": 0.00667, "mean_absolute_difference_as_percent_of_the_mean_size": 0.1, "mean_absolute_difference_in_changes_between_members_as_percent_of_their_mean_size": 0.6}}}, {"quantity": "the wurtzite phase's e33, in C/m²", "methods_and_checks": ["DFT, for one domain at 0 K, from structures that the learned potential PET-MAD proposed. Each functional has its own relaxations. Against measurements, the constants e of stress-free cells in r²SCAN+rVV10 had errors of −13 to +24% (14 values) in AlN and its alloys."], "members": [{"member": "n = 0 (Al48N48)", "r²SCAN+rVV10": 1.51, "r²SCAN": 1.46, "PBEsol": 1.59, "LDA": 1.64, "HSE06": 1.53}, {"member": "n = 6 (Al36Mg6Zr6N48)", "r²SCAN+rVV10": 1.78, "r²SCAN": 1.72, "PBEsol": 1.88, "LDA": 1.96, "HSE06": 1.8}, {"member": "n = 12 (Al24Mg12Zr12N48)", "r²SCAN+rVV10": 2.09, "r²SCAN": 1.97, "PBEsol": 2.22, "LDA": 2.38, "HSE06": 2.14}], "agreement": {"margin": 0.015, "all methods": {"on_each_member's_sign": {"agree": 3, "disagree": 0}, "on_each_pair's_order": {"agree": 3, "disagree": 0}}, "r²SCAN against r²SCAN+rVV10": {"on_each_member's_sign": {"agree": 3, "disagree": 0}, "on_each_pair's_order": {"agree": 3, "disagree": 0}, "mean_difference": -0.0767, "mean_absolute_difference_as_percent_of_the_mean_size": 4.3, "mean_absolute_difference_in_changes_between_members_as_percent_of_their_mean_size": 12.1}, "PBEsol against r²SCAN+rVV10": {"on_each_member's_sign": {"agree": 3, "disagree": 0}, "on_each_pair's_order": {"agree": 3, "disagree": 0}, "mean_difference": 0.103, "mean_absolute_difference_as_percent_of_the_mean_size": 5.8, "mean_absolute_difference_in_changes_between_members_as_percent_of_their_mean_size": 8.6}, "LDA against r²SCAN+rVV10": {"on_each_member's_sign": {"agree": 3, "disagree": 0}, "on_each_pair's_order": {"agree": 3, "disagree": 0}, "mean_difference": 0.2, "mean_absolute_difference_as_percent_of_the_mean_size": 11.2, "mean_absolute_difference_in_changes_between_members_as_percent_of_their_mean_size": 27.6}, "HSE06 against r²SCAN+rVV10": {"on_each_member's_sign": {"agree": 3, "disagree": 0}, "on_each_pair's_order": {"agree": 3, "disagree": 0}, "mean_difference": 0.03, "mean_absolute_difference_as_percent_of_the_mean_size": 1.7, "mean_absolute_difference_in_changes_between_members_as_percent_of_their_mean_size": 5.2}}}, {"quantity": "the wurtzite phase's d33 with its plane clamped, in pm/V", "methods_and_checks": ["DFT, for one domain at 0 K, from structures that the learned potential PET-MAD proposed. Each functional has its own relaxations. Against measurements, the constants d of stress-free cells in r²SCAN+rVV10 had errors of −22 to +28% (9 values) in AlN and its alloys."], "members": [{"member": "n = 0 (Al48N48)", "r²SCAN+rVV10": 3.92, "r²SCAN": 3.81, "PBEsol": 4.48, "LDA": 4.43, "HSE06": 4.02}, {"member": "n = 6 (Al36Mg6Zr6N48)", "r²SCAN+rVV10": 6.18, "r²SCAN": 5.98, "PBEsol": 7.17, "LDA": 7.19, "HSE06": 6.37}, {"member": "n = 12 (Al24Mg12Zr12N48)", "r²SCAN+rVV10": 10.61, "r²SCAN": 9.92, "PBEsol": 12.6, "LDA": 13.28, "HSE06": 11.3}], "agreement": {"margin": 0.05, "all methods": {"on_each_member's_sign": {"agree": 3, "disagree": 0}, "on_each_pair's_order": {"agree": 3, "disagree": 0}}, "r²SCAN against r²SCAN+rVV10": {"on_each_member's_sign": {"agree": 3, "disagree": 0}, "on_each_pair's_order": {"agree": 3, "disagree": 0}, "mean_difference": -0.333, "mean_absolute_difference_as_percent_of_the_mean_size": 4.8, "mean_absolute_difference_in_changes_between_members_as_percent_of_their_mean_size": 8.7}, "PBEsol against r²SCAN+rVV10": {"on_each_member's_sign": {"agree": 3, "disagree": 0}, "on_each_pair's_order": {"agree": 3, "disagree": 0}, "mean_difference": 1.18, "mean_absolute_difference_as_percent_of_the_mean_size": 17.1, "mean_absolute_difference_in_changes_between_members_as_percent_of_their_mean_size": 21.4}, "LDA against r²SCAN+rVV10": {"on_each_member's_sign": {"agree": 3, "disagree": 0}, "on_each_pair's_order": {"agree": 3, "disagree": 0}, "mean_difference": 1.4, "mean_absolute_difference_as_percent_of_the_mean_size": 20.2, "mean_absolute_difference_in_changes_between_members_as_percent_of_their_mean_size": 32.3}, "HSE06 against r²SCAN+rVV10": {"on_each_member's_sign": {"agree": 3, "disagree": 0}, "on_each_pair's_order": {"agree": 3, "disagree": 0}, "mean_difference": 0.327, "mean_absolute_difference_as_percent_of_the_mean_size": 4.7, "mean_absolute_difference_in_changes_between_members_as_percent_of_their_mean_size": 8.8}}}, {"quantity": "the wurtzite phase's thickness coupling kt², in %", "methods_and_checks": ["DFT, for one domain at 0 K, from structures that the learned potential PET-MAD proposed. Each functional has its own relaxations. Against measurements, the coupling of stress-free cells in r²SCAN+rVV10 had errors of −4 to +94% (7 values) in AlN and its alloys."], "members": [{"member": "n = 0 (Al48N48)", "r²SCAN+rVV10": 6.8, "r²SCAN": 6.4, "PBEsol": 7.6, "LDA": 7.9, "HSE06": 7.1}, {"member": "n = 6 (Al36Mg6Zr6N48)", "r²SCAN+rVV10": 10.2, "r²SCAN": 9.6, "PBEsol": 11.5, "LDA": 12.2, "HSE06": 10.6}, {"member": "n = 12 (Al24Mg12Zr12N48)", "r²SCAN+rVV10": 16.6, "r²SCAN": 15.0, "PBEsol": 18.7, "LDA": 20.9, "HSE06": 17.8}], "agreement": {"margin": 0.15, "all methods": {"on_each_member's_sign": {"agree": 3, "disagree": 0}, "on_each_pair's_order": {"agree": 3, "disagree": 0}}, "r²SCAN against r²SCAN+rVV10": {"on_each_member's_sign": {"agree": 3, "disagree": 0}, "on_each_pair's_order": {"agree": 3, "disagree": 0}, "mean_difference": -0.867, "mean_absolute_difference_as_percent_of_the_mean_size": 7.7, "mean_absolute_difference_in_changes_between_members_as_percent_of_their_mean_size": 12.2}, "PBEsol against r²SCAN+rVV10": {"on_each_member's_sign": {"agree": 3, "disagree": 0}, "on_each_pair's_order": {"agree": 3, "disagree": 0}, "mean_difference": 1.4, "mean_absolute_difference_as_percent_of_the_mean_size": 12.5, "mean_absolute_difference_in_changes_between_members_as_percent_of_their_mean_size": 13.3}, "LDA against r²SCAN+rVV10": {"on_each_member's_sign": {"agree": 3, "disagree": 0}, "on_each_pair's_order": {"agree": 3, "disagree": 0}, "mean_difference": 2.47, "mean_absolute_difference_as_percent_of_the_mean_size": 22.0, "mean_absolute_difference_in_changes_between_members_as_percent_of_their_mean_size": 32.7}, "HSE06 against r²SCAN+rVV10": {"on_each_member's_sign": {"agree": 3, "disagree": 0}, "on_each_pair's_order": {"agree": 3, "disagree": 0}, "mean_difference": 0.633, "mean_absolute_difference_as_percent_of_the_mean_size": 5.7, "mean_absolute_difference_in_changes_between_members_as_percent_of_their_mean_size": 9.2}}}, {"quantity": "the wurtzite phase's C33, in GPa", "methods_and_checks": ["DFT, for one domain at 0 K, from structures that the learned potential PET-MAD proposed. Each functional has its own relaxations. Against measurements, the stiffness of stress-free cells in r²SCAN+rVV10 had errors of −16 to +14% (19 values) in AlN and its alloys."], "members": [{"member": "n = 0 (Al48N48)", "r²SCAN+rVV10": 384.0, "r²SCAN": 384.0, "PBEsol": 354.0, "LDA": 371.0, "HSE06": 381.0}, {"member": "n = 6 (Al36Mg6Zr6N48)", "r²SCAN+rVV10": 287.0, "r²SCAN": 287.0, "PBEsol": 261.0, "LDA": 273.0, "HSE06": 283.0}, {"member": "n = 12 (Al24Mg12Zr12N48)", "r²SCAN+rVV10": 197.0, "r²SCAN": 199.0, "PBEsol": 176.0, "LDA": 179.0, "HSE06": 189.0}], "agreement": {"margin": 1.5, "all methods": {"on_each_member's_sign": {"agree": 3, "disagree": 0}, "on_each_pair's_order": {"agree": 3, "disagree": 0}}, "r²SCAN against r²SCAN+rVV10": {"on_each_member's_sign": {"agree": 3, "disagree": 0}, "on_each_pair's_order": {"agree": 3, "disagree": 0}, "mean_difference": 0.667, "mean_absolute_difference_as_percent_of_the_mean_size": 0.2, "mean_absolute_difference_in_changes_between_members_as_percent_of_their_mean_size": 1.1}, "PBEsol against r²SCAN+rVV10": {"on_each_member's_sign": {"agree": 3, "disagree": 0}, "on_each_pair's_order": {"agree": 3, "disagree": 0}, "mean_difference": -25.7, "mean_absolute_difference_as_percent_of_the_mean_size": 8.9, "mean_absolute_difference_in_changes_between_members_as_percent_of_their_mean_size": 4.8}, "LDA against r²SCAN+rVV10": {"on_each_member's_sign": {"agree": 3, "disagree": 0}, "on_each_pair's_order": {"agree": 3, "disagree": 0}, "mean_difference": -15.0, "mean_absolute_difference_as_percent_of_the_mean_size": 5.2, "mean_absolute_difference_in_changes_between_members_as_percent_of_their_mean_size": 2.7}, "HSE06 against r²SCAN+rVV10": {"on_each_member's_sign": {"agree": 3, "disagree": 0}, "on_each_pair's_order": {"agree": 3, "disagree": 0}, "mean_difference": -5.0, "mean_absolute_difference_as_percent_of_the_mean_size": 1.7, "mean_absolute_difference_in_changes_between_members_as_percent_of_their_mean_size": 2.7}}}]}